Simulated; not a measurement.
{"series": "HfO2 with n Gd on cation sites and n Ta on cation sites, in a cell of 32 formula units, stress-free", "what_changes": "the number n", "about": "These values are gathered from the members' own records, and the series may have further members that aren't given here. A pair of members is compared in the methods that have both. The methods disagree on it if two put it in opposite orders, each by more than any stated margin, and it's otherwise too close to tell if one is within that margin. Signs are counted likewise. A percentage is null where the mean size is within the margin. Agreement between methods doesn't show that they're right.", "quantities": [{"quantity": "the monoclinic (P2₁/c) phase's energy over the polar phase's, in meV per formula unit"}, {"quantity": "the tetragonal (P4₂/nmc) phase's energy over the polar phase's, in meV per formula unit"}, {"quantity": "the polar phase's gap, in eV", "methods_and_checks": ["DFT, from structures that the learned potential PET-MAD proposed. Each semilocal functional has its own relaxations, and any other method is a single point on those of r²SCAN+rVV10. The gap counts a defect's level. The nearest checks against measurements follow. The HSE06 gap, against a film of Hf0.5Zr0.5O2: 6% too high on 1 value (mark 10%). This met our marks."], "agreement": {"margin": 0.03, "all methods": {"on_each_pair's_order": {"agree": 5, "disagree": 0, "too_close_to_tell": 1}}, "r²SCAN against r²SCAN+rVV10": {"on_each_pair's_order": {"agree": 5, "disagree": 0, "too_close_to_tell": 1}, "mean_difference": 0.01, "mean_absolute_difference_as_percent_of_the_mean_size": 0.2}, "PBEsol against r²SCAN+rVV10": {"on_each_pair's_order": {"agree": 5, "disagree": 0, "too_close_to_tell": 1}, "mean_difference": -0.52, "mean_absolute_difference_as_percent_of_the_mean_size": 11.9}, "LDA against r²SCAN+rVV10": {"on_each_pair's_order": {"agree": 5, "disagree": 0, "too_close_to_tell": 1}, "mean_difference": -0.533, "mean_absolute_difference_as_percent_of_the_mean_size": 12.2}, "HSE06 against r²SCAN+rVV10": {"on_each_pair's_order": {"agree": 5, "disagree": 0, "too_close_to_tell": 1}, "mean_difference": 1.15, "mean_absolute_difference_as_percent_of_the_mean_size": 26.2}}}, {"quantity": "the barrier to uniform reversal by the tetragonal structure, in meV per formula unit"}, {"quantity": "the barrier to uniform reversal across the cation planes, in meV per formula unit"}, {"quantity": "the barrier on the lowest free path found, in meV per formula unit"}, {"quantity": "the polarisation that reverses by the tetragonal structure, in μC/cm²", "methods_and_checks": ["DFT, from structures that the learned potential PET-MAD proposed. Each semilocal functional has its own relaxations, and any other method is a single point on those of r²SCAN+rVV10. The nearest checks against measurements follow, for r²SCAN+rVV10. The polarisation by the tetragonal route, against spontaneous ones inferred from Y-doped HfO2 films: 12% off on 3 values (mark 20%). This met our marks. That polarisation, against √3 times the remanent one of (111) HfO2 films with Ce, Y or Zr: 2.1 times as large on 5 values (mark 20%); the changes are 46% off; 2 of 2 go the right way. This missed our marks. A remanent value counts only the part of a film that is polar and switches."], "agreement": {"margin": 0.3, "all methods": {"on_each_pair's_order": {"agree": 3, "disagree": 0, "too_close_to_tell": 3}}, "r²SCAN against r²SCAN+rVV10": {"on_each_pair's_order": {"agree": 3, "disagree": 0, "too_close_to_tell": 3}, "mean_difference": -2.12, "mean_absolute_difference_as_percent_of_the_mean_size": 4.0}, "PBEsol against r²SCAN+rVV10": {"on_each_pair's_order": {"agree": 3, "disagree": 0, "too_close_to_tell": 3}, "mean_difference": 0.3, "mean_absolute_difference_as_percent_of_the_mean_size": 0.6}, "LDA against r²SCAN+rVV10": {"on_each_pair's_order": {"agree": 4, "disagree": 0, "too_close_to_tell": 2}, "mean_difference": 2.78, "mean_absolute_difference_as_percent_of_the_mean_size": 5.2}}}, {"quantity": "the polarisation that reverses across the cation planes, in μC/cm²", "methods_and_checks": ["DFT, from structures that the learned potential PET-MAD proposed. Each semilocal functional has its own relaxations, and any other method is a single point on those of r²SCAN+rVV10. The nearest checks against measurements follow, for r²SCAN+rVV10. The polarisation by the tetragonal route, against spontaneous ones inferred from Y-doped HfO2 films: 12% off on 3 values (mark 20%). This met our marks. That polarisation, against √3 times the remanent one of (111) HfO2 films with Ce, Y or Zr: 2.1 times as large on 5 values (mark 20%); the changes are 46% off; 2 of 2 go the right way. This missed our marks. A remanent value counts only the part of a film that is polar and switches."], "agreement": {"margin": 0.3, "all methods": {"on_each_pair's_order": {"agree": 0, "disagree": 0, "too_close_to_tell": 6}}, "r²SCAN against r²SCAN+rVV10": {"on_each_pair's_order": {"agree": 0, "disagree": 0, "too_close_to_tell": 6}, "mean_difference": 1.42, "mean_absolute_difference_as_percent_of_the_mean_size": 2.1}, "PBEsol against r²SCAN+rVV10": {"on_each_pair's_order": {"agree": 0, "disagree": 0, "too_close_to_tell": 6}, "mean_difference": -0.225, "mean_absolute_difference_as_percent_of_the_mean_size": 0.3}, "LDA against r²SCAN+rVV10": {"on_each_pair's_order": {"agree": 1, "disagree": 0, "too_close_to_tell": 5}, "mean_difference": -0.6, "mean_absolute_difference_as_percent_of_the_mean_size": 0.9}}}]}